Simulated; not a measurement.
{"formula": "Pb3Fe2(PO4)4", "space_group": "P2_1/c", "property": "band gap and magnetic moments under pressure", "method": {"name": "r²SCAN+U (U = 2.5 eV on Fe), from cells of slightly less and more volume with the shape and atoms relaxed, at 0 K", "program": "dft", "known_error": "In our tests of r²SCAN on nine mostly stiff crystals without moments, the gap's dE/d ln V was on average 1.0 eV from the measured one and its dE/dP 7 meV per GPa, though a soft crystal's error per GPa can be many times that, and those tests say nothing of a magnet's slopes."}, "notes": ["The slopes leave out spin–orbit coupling, which can change them.", "The remaining notes are on the crystal's structure and ground state.", "In our tests on oxides, the gap in r²SCAN with a U missed measured ones by 0.5 eV on average, and was about as often too wide as too narrow.", "r²SCAN+U can choose the wrong magnetic order, or give one to a crystal that really has none."], "caution": "Some of these results are doubtful; see the notes after them.", "values": {"gap_slope_with_pressure_meV_per_GPa": 5.7, "gap_slope_with_log_volume_eV": -0.47, "least_direct_gap_slope_with_log_volume_eV": -0.55, "log_moment_slope_with_log_volume": 0.02, "hydrostatic_bulk_modulus_GPa": 81.9}, "structure": {"cell": {"a": 9.033, "b": 9.1, "c": 9.358, "beta": 116.87}, "sites": [["Pb", "2a", 0, 0, 0], ["Pb", "4e", 0.3011, 0.208, 0.5326], ["Fe", "4e", 0.2462, 0.6327, 0.2428], ["P", "4e", 0.0191, 0.6375, 0.8437], ["P", "4e", 0.4258, 0.5886, 0.6394], ["O", "4e", 0.0789, 0.0034, 0.756], ["O", "4e", 0.0911, 0.7062, 0.7367], ["O", "4e", 0.0984, 0.2537, 0.1325], ["O", "4e", 0.1575, 0.5893, 0.0063], ["O", "4e", 0.3133, 0.0422, 0.1257], ["O", "4e", 0.389, 0.0469, 0.758], ["O", "4e", 0.3955, 0.6477, 0.4765], ["O", "4e", 0.4053, 0.7146, 0.7399]], "relaxed_in": "r²SCAN+U (U = 2.5 eV on Fe)", "starting_structure": "a measured one from the Crystallography Open Database"}, "ground_state": {"method": "r²SCAN+U", "program": "dft", "energy_above_hull_meV_per_atom": 0, "band_gap_eV": 2.68, "band_gap_with_spin_orbit_eV": 2.64, "magnetic_order": "antiferromagnetic"}, "notes_on_the_results": {"notes": ["With 2% less and more volume (steps of 0.02 in ln V), and the shape and atoms relaxed, in the same magnetic order, the pressure changes by +1.71 and −1.57 GPa, which is a bulk modulus of 81.9 GPa. Each 1% of volume changes a by 0.35%, b by 0.29% and c by 0.40%, and the angles too.", "The r²SCAN+U gap changes by +6 meV when squeezed and by −12 meV when stretched, so dE/d ln V is −0.47 eV and dE/dP is 5.7 meV per GPa. The two sides differ, so that slope is rough.", "The least direct gap changes by +8 meV when squeezed and by −14 meV when stretched, so its dE/d ln V is −0.55 eV and its dE/dP is 6.7 meV per GPa. The two sides differ, so that slope is rough.", "The integral of the spin density's size, which is 0.39 μB per atom, changes by −0.04% when squeezed and by +0.04% when stretched, so d ln m/d ln V is 0.02.", "A slope of under 1 eV in the volume is within the method's error, so even its sign is unsure."]}, "run_times": {"this_property": ["r²SCAN+U relaxation in a fixed cell, 7 runs (50 atoms, 60 k-points, spin-polarised): from 2.4 min (5 steps) to 8.1 min (6 steps) on 16 vCPUs, summing to 27 min.", "r²SCAN+U single point with band energies, 3 runs (50 atoms, 60 k-points, spin-polarised): from 2.4 min to 3.1 min (both of those: bands at 50 k-points) on 16 vCPUs, summing to 7.9 min.", "Together these used 9.4 vCPU-hours."]}}